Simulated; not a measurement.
{"formula": "RbF", "space_group": "Fm-3m", "property": "the cohesive energy, and the share of it that comes from correlation", "method": {"name": "AFQMC on cohesion, starting from the crystal as relaxed in r²SCAN", "program": "Our DFT code; VASP 6.6.1", "as_run": ["Our DFT code calculated the energy by auxiliary-field quantum Monte Carlo (AFQMC) for the structure that r²SCAN relaxed, in a supercell of 8 atoms at one k-point, with a basis made from PBEsol's orbitals. VASP carried it to the infinite crystal by the random-phase approximation (RPA) on Hartree–Fock orbitals."], "by_quantity": ["cohesive energy: AFQMC"], "in_general": "Auxiliary-field quantum Monte Carlo (AFQMC), without a constraint, in a supercell of up to 168 electrons, carried to the infinite crystal by Hartree–Fock and the random-phase approximation (RPA). It leaves out vibrations and spin–orbit coupling. Our DFT code does the random walk, with harder atomic datasets than a ground state's, at their own cutoff. VASP gives Hartree–Fock and the RPA. Our own scripts choose the supercells, extrapolate in the basis and the k-mesh, and add the parts.", "caveats": ["The error is judged from tests against measurements, the walk's noise and the supercell's shape."]}, "notes": ["Our DFT code calculated the energy by auxiliary-field quantum Monte Carlo (AFQMC) for the structure that r²SCAN relaxed, in a supercell of 8 atoms at one k-point, with a basis made from PBEsol's orbitals. VASP carried it to the infinite crystal by the random-phase approximation (RPA) on Hartree–Fock orbitals.", "The error is judged from tests against measurements, the walk's noise and the supercell's shape. Much of it cancels between two forms of one formula, whose corrections have differed by about 0.02 eV per atom in our runs. The walk had 182 orbitals, and was carried to a complete basis by walking with more for each electron in a cell of 2 atoms."], "caution": "Some of these results are doubtful; see the notes after them.", "structure": {"cell": {"a": 5.636}, "sites": [["Rb", "4a", 0, 0, 0], ["F", "4b", 0.5, 0.5, 0.5]], "relaxed_in": "r²SCAN", "starting_structure": "a measured one from the Crystallography Open Database"}, "values": {"cohesive_energy_by_AFQMC_in_eV_per_atom": 3.76, "correction_by_AFQMC_to_the_cohesive_energy_in_eV_per_atom": 0.08, "share_of_the_cohesive_energy_that_comes_from_correlation_in_%": 32}, "notes_on_the_results": {"notes": ["Cohesive energy by AFQMC: 3.76 ± 0.06 eV per atom, from free atoms that are calculated in the same way, without zero-point motion.", "r²SCAN itself gives 3.68 eV per atom, so the correction by AFQMC is 0.08 ± 0.06.", "That correction is under twice its error, so it doesn't quite settle whether the two methods disagree.", "On the same structure, Hartree–Fock gives 2.55 eV per atom, and with the RPA's correlation on its orbitals it gives 3.52. The walk adds 0.24 to that, since the RPA overstates the free atoms' correlation more than the crystal's. So correlation gives 32 ± 1% of the cohesive energy."], "on_the_method": {"uncertainty_of_the_calculation": {"cohesive energy": "0.06 eV per atom"}}}, "run_times": {"this_calculation": ["Our DFT code, PBEsol ground state (2 atoms, 80 k-points): 1 s on 4 vCPUs (Intel Xeon).", "Our DFT code, free-projection AFQMC energy with its PBEsol orbitals (8 atoms, 1 k-point, 56 correlated electrons, 182 orbitals, statistical error of 1.0 meV per atom): 4.8 min on 32 vCPUs (Intel Xeon).", "Our DFT code, free-projection AFQMC energy with its PBEsol orbitals, 3 runs (2 atoms, 1 k-point, 14 correlated electrons): from 11 s (46 orbitals, statistical error of 1.7 meV per atom) to 2.2 min (161 orbitals, statistical error of 1.9 meV per atom) on 16 vCPUs (Intel Xeon), summing to 2.9 min."]}}